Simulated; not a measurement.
{"molecule": "BCl(OtBu)", "what": "The cross section and rate for the ionisation of (tert-butoxo)chloroboron by electrons, with its polarisability, in the gas", "formula": "C4H9BClO", "ligands": {"OtBu": "tert-butoxo"}, "about": "Each species is calculated as one molecule in vacuum, in its lowest form found. Molecules are chosen to fill series, and some have never been made.", "series": ["The ions of MCl(OtBu), in the gas", "The ions of B(OtBu)X, in the gas", "The ions of BClX, in the gas"], "method": {"structure": "The lowest form found of the neutral, a doublet, from starts that the learned potential OrbMol-v2 proposed. It was relaxed in ωB97X-D3(BJ), in PySCF.", "cross_section": "The binary-encounter-Bethe (BEB) model of Kim and Rudd (Phys. Rev. A 50, 3954), a formula with no fitted constant, on the binding and kinetic energies of Hartree–Fock orbitals from PySCF 2.15.1. Those are in def2-TZVP. The level with the largest share (97%) of the orbital that ωB97X-D3(BJ)'s ion lacks is moved to ωB97M-V's vertical ionisation energy, as is any that lies above that, and the others keep Hartree–Fock's energies, which are often too deep. The rates depend strongly on those levels, so they're rougher than the peak. It's the total over all the ions that a collision gives, but leaves out excitation followed by autoionisation. Orbitals of like energies are listed together. Atoms beyond Ne have that basis uncontracted, and SBKJC core potentials, after Huo and Kim (Chem. Phys. Lett. 319, 576). Ionisation from those cores is left out.", "on_G₀W₀'s_levels": "The same sum, on ωB97X-D3(BJ)'s orbitals in that basis, with their binding energies from PySCF's G₀W₀ (density-fitted, by analytic continuation), and with no level moved. Each estimates a band of the photoelectron spectrum, without spin–orbit coupling, though beyond about 20 eV a real band often breaks up into satellites. Levels that DFT puts deeper than 40 eV only keep DFT's energies, and are marked so. A level's make-up is Löwdin's, in the free atoms' orbitals. Each spin has levels of its own, which only roughly stand for the ion's multiplets.", "dipole_and_polarisability": "ωB97M-V without its VV10 term, in PySCF, with all electrons in x2c-TZVPPall and diffuse functions. The polarisability is the electronic part alone, from the dipole in small static fields."}, "checks_against_measurements": ["On 13 measured peak cross sections of main-group molecules (etchants, CO2 and halides of Si, Ga, Ge and Sn), BEB on Hartree–Fock's levels is off by a mean of 1.54 Å² (20.6%), and it misses the limits that were set beforehand (20% in values, 50% in their differences, and 85% of those with the right sign). Its mean signed error is -9.8%, and its largest is 3.71 Å². Its differences between related molecules are 38% off, and 10 of the 11 that are clearly not zero have the right sign. On those 13, BEB on G₀W₀'s levels is off by 22.7%, and misses the limits too. On 7 more (alcohols, oxides of nitrogen and C2H2), which are too few to judge, the two are off by 12.5% and 20.6%, or 16.1% and 19.5% with a rough value for SiMe4.", "The rates, and the cross sections away from the peak, aren't checked.", "On 240 measured photoelectron bands up to 20 eV, of 50 small closed-shell molecules with no metal (matched in order), G₀W₀ is off by a mean of 0.24 eV (1.6%) and at most 1.0 eV, which passes the limit of 3% that was set beforehand. On 58 measured first bands of closed shells, many with heavy atoms, G₀W₀ is off by a mean of 0.15 eV (1.3%) and at most 0.5 eV, which passes the limit of 3% that was set beforehand. Radicals' aren't checked.", "On 16 measured polarisabilities (of hydrides, halides, three metallocenes and OsO4), ωB97M-V is off by a mean of 0.31 Å³ (3.6%), which passes the limit of 6% that was set beforehand, as do its trends. It had no case like this one, so this counts as unchecked."], "vertical_ionisation_energy_eV": {"ωB97M-V": 7.75, "PBE0-D3(BJ)": 7.95, "r²SCAN-D4": 7.95, "B2GP-PLYP-D3(BJ)": 7.84, "CCSD(T)": 7.86}, "Hartree–Fock_orbitals_[binding_eV,kinetic_eV,electrons]": [[9.2, 31.9, 1, "moved to the ionisation energy"], [12.3, 36.6, 2], [12.4, 27.1, 1], [12.7, 31.3, 1], [13.1, 39.0, 1], [13.2, 32.1, 3], [14.4, 29.5, 2], [14.4, 36.7, 2], [14.6, 33.6, 2], [14.9, 32.6, 2], [15.8, 30.4, 3], [16.1, 31.7, 2], [16.6, 27.0, 1], [17.5, 34.4, 3], [17.9, 35.0, 1], [18.9, 41.3, 2], [22.1, 45.1, 2], [25.9, 35.0, 4], [29.4, 29.7, 1], [29.5, 34.9, 1], [30.0, 26.4, 1], [30.2, 21.3, 1], [37.9, 69.9, 2], [208.9, 296.8, 2], [306.1, 435.9, 8], [560.1, 794.3, 2]], "BEB_cross_section_Å²": {"8 eV": 0.0291, "10 eV": 0.279, "12 eV": 0.504, "15 eV": 1.51, "20 eV": 4.87, "30 eV": 10.2, "50 eV": 14.9, "70 eV": 16.1, "100 eV": 15.8, "200 eV": 12.7, "500 eV": 7.48, "1000 eV": 4.55}, "its_peak": {"eV": 78, "Å²": 16.1}, "BEB_rate_coefficient_for_Maxwellian_electrons_m³_per_s": {"kT = 2 eV": {"value": 3.8e-16, "with_the_methods'_highest_and_lowest_ionisation_energies": [3.4e-16, 3.8e-16]}, "kT = 3 eV": {"value": 2.7e-15, "with_the_methods'_highest_and_lowest_ionisation_energies": [2.6e-15, 2.7e-15]}, "kT = 5 eV": {"value": 1.8e-14, "with_the_methods'_highest_and_lowest_ionisation_energies": [1.8e-14, 1.8e-14]}, "kT = 10 eV": {"value": 1e-13, "with_the_methods'_highest_and_lowest_ionisation_energies": [1e-13, 1e-13]}}, "on_G₀W₀'s_levels": {"G₀W₀_levels_[binding_eV,kinetic_eV,electrons,make-up]": [[8.2, 32.3, 1, "32% B 2p, 30% B 2s"], [11.4, 41.8, 2, "44% Cl 3p, 31% O 2p"], [11.8, 32.7, 2, "70% Cl 3p"], [12.2, 38.4, 1, "56% C 2p"], [12.4, 35.0, 1, "58% C 2p"], [12.5, 29.8, 1, "40% C 2p, 38% Cl 3p"], [12.5, 30.0, 1, "39% Cl 3p, 39% C 2p"], [13.5, 38.0, 2, "38% C 2p, 28% H 1s"], [13.6, 32.5, 4, "47% C 2p, 34% H 1s"], [14.0, 34.1, 2, "42% C 2p, 26% H 1s"], [14.8, 32.0, 4, "46% C 2p, 25% H 1s"], [15.2, 28.2, 1, "45% Cl 3p, 22% C 2p"], [15.5, 27.6, 1, "52% Cl 3p"], [16.2, 33.4, 4, "53% C 2p"], [17.2, 38.3, 2, "48% C 2p"], [20.0, 46.5, 2, "38% O 2p"], [23.0, 35.8, 4, "46% C 2s, 31% H 1s"], [25.5, 36.7, 2, "44% C 2s"], [25.7, 21.3, 2, "58% Cl 3s"], [32.1, 70.0, 2, "62% O 2s"], [188.3, 296.3, 2, "99% B 1s", "DFT's"], [280.2, 435.5, 8, "99% C 1s", "DFT's"], [523.8, 793.7, 2, "100% O 1s", "DFT's"]], "BEB_cross_section_Å²": {"10 eV": 0.199, "12 eV": 0.463, "15 eV": 1.97, "20 eV": 5.97, "30 eV": 11.9, "50 eV": 16.9, "70 eV": 18.0, "100 eV": 17.5, "200 eV": 13.9, "500 eV": 8.17, "1000 eV": 4.95}, "its_peak": {"eV": 75, "Å²": 18.0}, "BEB_rate_coefficient_for_Maxwellian_electrons_m³_per_s": {"kT = 2 eV": 3.8e-16, "kT = 3 eV": 3.1e-15, "kT = 5 eV": 2.1e-14, "kT = 10 eV": 1.2e-13}, "agreement": "Its first level, at 8.16 eV, is 5% above ωB97M-V's vertical ionisation energy. Its peak is 12% above that on Hartree–Fock's levels, and its rate at kT = 3 eV is 14% above theirs."}, "in_ωB97M-V": {"dipole_moment_D": 3.11, "mean_polarisability_Å³": 12.9}, "atoms_in_ωB97X-D3(BJ)_Å": "B 0.000 0.000 0.000; Cl 0.170 -0.206 1.736; C -2.620 1.463 -2.088; C -1.266 0.771 -1.973; C -0.142 1.658 -2.502; C -1.278 -0.594 -2.655; O -1.067 0.573 -0.538; H -2.861 1.655 -3.144; H -2.609 2.422 -1.549; H -3.411 0.831 -1.656; H -0.299 1.870 -3.571; H 0.833 1.159 -2.385; H -0.117 2.613 -1.957; H -1.483 -0.478 -3.730; H -0.304 -1.094 -2.538; H -2.058 -1.235 -2.218", "run_times": ["ωB97X-D3(BJ) relaxations of a neutral species, with its vibrations, and its single points in four functionals and with spin–orbit coupling, and its ions at that structure, its Hartree–Fock orbitals and its dipole in small fields, in PySCF (16 atoms): 808 s on 8 vCPUs (AMD EPYC).", "ωB97X-D3(BJ) single points of a neutral and its cation, with the neutral's Hartree–Fock orbitals and G0W0 levels, in PySCF (16 atoms): 167 s on 4 vCPUs (AMD EPYC)."]}